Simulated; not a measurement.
{"film": "amorphous In–Zn oxide (In:Zn = 2:1)", "defect": "one F in place of an O", "series": "F atoms in place of O in amorphous In–Zn oxide (In:Zn = 2:1), from site to site", "method": "Plane-wave PAW DFT in our DFT code, at the one k-point (¼, ¼, ¼) and at the film's own fixed lattice. r²SCAN found the structures, with the middle of a smooth cutoff at 330 eV in the searches and then at 540 eV. HSE06, DD-PBE0 and HISS are single points at those structures, at 510 eV. DD-PBE0 has 1/ε∞ = 0.246 of exact exchange, by the film's calculated ε∞, and HISS is a double range-separated hybrid. An even number of electrons was relaxed without spin, and then tested for a lower magnetic state in r²SCAN, but not in the hybrids. \"HSE06, relaxed\" is no single point, but has each structure converged again in HSE06. At each charge DFT relaxed starting structures about the site. Where a first round of those gave a form of the wanted sort, with an even number of electrons, a learned potential proposed more. The lowest form of that sort was taken, which needn't be the lowest in the cell. Where hops were searched, it then settled, step by step, into any lower minimum that it reaches with its charge kept, either over less than 0.2 eV or, if that minimum is no hop away, by a way no higher than its lowest hop. The film wasn't annealed about it. At +1 it's the ion F⁻ at the chosen O's site, or within 2.5 Å of it. At −1, r²SCAN searched for a form that traps two further electrons on metals, of which one lies within 4.2 Å of that site or of the ion. Where there is none, or the level (+1/−1) lies over the conduction edge, it's a shallow donor as far as this search shows, and any such trap is at most metastable. Its starts had the ion at or beside its site, so that form and level are for an ion that has had no time to diffuse away. Parting into a neutral vacancy and a distant ion is often lower, and is estimated apart, where both were calculated. That adds the vacancy's formation energy to that of the added ion that is its cell's lowest in r²SCAN, with no interaction or barrier. Charge 0 wasn't searched, since all three traps of one electron that we tested gave it to the band in a larger cell. A formation energy has the Fermi level at the same method's conduction edge, counts F from ½F₂ and O from ½O₂ at rest, and has Kumagai and Oba's correction for a charge's images. A level (q/q′) is the Fermi level at which those charges' lowest forms tie. Unless they say otherwise, levels are counted from the same method's conduction edge in the perfect cell, with its atoms at rest, so a positive one is in the band. The valence edge is that cell's highest filled level, and a level under it means that the holes would rather be in the band. Two charges' forms may lie at different places, and what is calculated from both then includes the energy of that move. The edges are from a 2×2×2 mesh through Γ. Electrons that spread over more than a quarter of the atoms are the band's, and give no value. Atoms' charges and spins, lengths and harmonic wavenumbers are r²SCAN's, the last with all but the defect's own atoms held. A free energy adds the ideal gases, those atoms' modes and an O₂'s spin states, less the chosen O's three modes for each O of the film that those atoms include or replace, and no other change in the film's vibrations or edges. To see whether the glass itself had relaxed, each of r²SCAN's forms was undone and relaxed, which can miss a gain. A form one hop away wasn't, and may include one. It's the end of a hop that was recorded, and others may end lower. In, Ga and Zn count as bonded to O, F or N within 2.65, 2.35 and 2.5 Å, and to Cl within 0.35 more. Two anions are bonded within 2.1 Å, or 2.3 with Cl. A metal's count of O leaves out an added O₂. Its bond to O is broken or made if it passes that length by 0.15 Å on both sides. Coordinates are in Å from the middle of the defect's anions, or from the O that has most of a lone hole, as are a form's distances to the chosen site and to other forms. The film's change leaves out any atom that is added or taken out, with its bonds.", "film's_making": "The film is modelled by 8 cubic, periodic and stoichiometric cells of 168 atoms, with no surface and no hydrogen of their own. A learned potential cooled each from a melt, at 30 K/ps from 1,900 to 700 K, at no pressure. Most compositions were cooled more slowly, but those like this one then tend to crystallise. r²SCAN relaxed the cells to zero pressure, though a cube keeps a shear stress of about 1 GPa, and aged them: it put a vacancy (neutral, and +2) or a proton at each O, or a hydride beside each metal atom, relaxed, undid that and relaxed again, and kept any form that was over 0.04 eV lower with no O–O or metal–metal bond. A wider search can still find lower ones. A sputtered or ALD film isn't made so, and its structure may differ.", "known_errors": "At 30 sites of ten such defects in three compositions, r²SCAN's search was repeated with up to twice the starts and other random shakes. Of their 55 forms, 51 kept their energy within 0.05 eV. The other four differed by 0.3 to 0.5 eV (20 to 35% of r²SCAN's mean gap), two each way, so a search can miss a lower form. The two that fell were among the five traps beside F or Cl, so the level (+1/−1) may well be too high, there by 0.15 eV. In cells four times as large, relaxed again in r²SCAN at the lower cutoff and with no new search, 55 formation energies moved by 0.13 eV, and 39 levels by 0.12 (root mean squares; both about 9% of that gap). Those of charged added O, of two holes and of two trapped electrons moved by up to 0.5. At the same structures, 16 r²SCAN levels differed in VASP by 0.04 eV, and 47 formation energies by 0.08 (root mean squares; 3 and 6% of that gap). From each method's conduction edge, 27 two-electron levels of added O, and of N, F or Cl in an O's place, lay on average 0.60 eV higher in r²SCAN than in the RPA with G₀W₀'s edge, and 0.42 higher in HSE06 (20 and 14% of G₀W₀'s gap). DD-PBE0's and HISS's differed from the RPA's by 2 and 4% of it (root mean squares).", "lab_check": "No energy or level of this defect in an amorphous film was compared with a measurement, so those and their trends with composition are unchecked. In crystals, the enthalpies of making ZnF₂ and GaF₃ from their metals' oxides and F₂, with O₂ given off, were compared with measured ones, at 298 K and with r²SCAN's harmonic modes. HSE06's were 2.5% off (0.05 eV for each F; a root mean square), within our bar of 0.2 eV, r²SCAN's and DD-PBE0's 3%, and HISS's 6%. In crystalline In₂O₃ and ZnO, r²SCAN's search found no form that traps further electrons. That agrees with measured films of In₂O₃ and (Mg,Zn)O, in which F is a shallow donor, though most of their F gives no carrier. HSE06's gap of amorphous InGaZnO₄ is 21% under measured ones, and DD-PBE0's and HISS's are 8 to 9% over.", "cell": {"atoms": "In48 Zn24 O96", "side_Å": 13.01, "film's_density_g/cm³": 6.48}, "site": "cell 6, site 77 (InZn2), an O that was chosen at random, apart from its cell's others", "that_O_in_the_perfect_film": {"its_metals_(and_how_many_O_each_has)": "Zn at 1.87 Å (4 O), In at 2.04 Å (5 O), Zn at 2.05 Å (5 O)", "Bader_charge_e": -1.27, "electron's_potential_energy_over_the_mean_at_O_eV": 0.33, "atoms_within_3.5_Å_of_it_xyz": "O 0.00 0.00 0.00; Zn 0.28 -1.59 0.94; In -1.08 1.70 0.27; Zn 1.67 0.46 -1.10; O 0.55 0.55 -2.77; O 2.11 -1.56 -1.35; O -2.90 0.53 0.43; O 2.52 1.75 0.05; O -1.94 1.75 -1.70; In -2.75 -0.29 -1.65; O -1.22 -1.97 2.38; O 2.05 -2.41 1.35"}, "cell's_gap_eV": {"r²SCAN": 0.78, "HSE06": 1.84, "DD-PBE0": 2.48, "HISS": 2.74, "HSE06, relaxed": 1.9}, "calculated_static_permittivity_in_the_correction": 14.2, "charges": [{"charge": "+1", "starting_structures": "25", "it_is": "a fluoride ion", "its_anions": [{"atom": "F", "its_metals_(and_how_many_O_each_has)": "Zn at 1.96 Å (3 O), In at 2.13 Å (4 O), Zn at 2.46 Å (4 O)", "Bader_charge_e": -0.79}], "from_the_chosen_site_Å": 0.21, "film's_change": {"furthest_move": "Zn by 0.31 Å"}, "atoms_within_3.5_Å_xyz": "F 0.00 0.00 0.00; Zn 0.31 -1.76 0.81; In -1.18 1.77 0.01; Zn 1.94 0.45 -1.45; O -2.85 0.46 0.24; O 0.57 0.51 -2.88; O 2.08 -1.58 -1.51; O 2.52 1.70 -0.14; O -1.19 -2.01 2.16; O -1.94 1.65 -1.94; O -0.17 0.48 3.37; O 2.07 -2.45 1.17; In -2.89 -0.38 -1.84; O -0.02 3.50 -0.11", "its_own_atoms'_wavenumbers_cm⁻¹": [423, 224, 129], "of_which_the_images'_correction_in_r²SCAN_eV": 0.11, "to_add_for_a_free_energy_eV": {"against": "1 bar of F₂ and 0.2 bar of O₂", "100 °C": -0.07, "250 °C": -0.1, "400 °C": -0.12}}, {"charge": "−1", "starting_structures": "30, of which 30 shared their charge with a band, or had no bond to hold it", "no_form": "r²SCAN found none here, and the hybrids weren't tried."}], "levels_from_the_conduction_edge_eV": "None was found: in r²SCAN no form kept further electrons at the defect, so there it's probably a shallow donor.", "formation_energy_of_this_site's_bare_vacancy,_before_any_settling_elsewhere,_by_charge_eV": {"+2": {"r²SCAN": 3.24, "HSE06": 3.37, "DD-PBE0": 3.96, "HISS": 4.45, "HSE06, relaxed": 3.39}, "0": {"r²SCAN": 2.87, "HSE06": 2.51, "DD-PBE0": 2.52, "HISS": 2.78, "HSE06, relaxed": 2.49}}, "if_it_parts_into_that_vacancy_and_a_distant_ion": {"added_ions_compared_in_this_cell": 2, "formation_energy_of_the_lowest_at_−1_eV": {"r²SCAN": -2.8, "HSE06": -2.67, "DD-PBE0": -2.97, "HISS": -3.31, "HSE06, relaxed": -2.73}, "its_sum_with_the_neutral_vacancy's_eV": {"r²SCAN": 0.07, "HSE06": -0.16, "DD-PBE0": -0.45, "HISS": -0.53, "HSE06, relaxed": -0.24}}, "note_on_the_runs": "A run of rough relaxations has up to four, with the time of all and the steps of the longest.", "run_times": ["rough r²SCAN relaxations of a search, in our DFT code, 18 runs (168 atoms): 49 to 1,067 s each on 4 vCPUs (AMD EPYC, Intel Xeon).", "relaxations with a learned potential, and not DFT (168 atoms): 6 s on one shared H100.", "r²SCAN relaxation and single point, in our DFT code, 2 runs (168 atoms): 157 to 270 s each on 8 vCPUs (AMD EPYC, AMD EPYC 9755).", "single points in HSE06, DD-PBE0, HISS, with the search for lower states, in our DFT code (168 atoms): 41 s on one H100.", "HSE06 relaxation and single point, in our DFT code (168 atoms): 23 s on one H100.", "r²SCAN force constants by finite differences, in our DFT code, 2 runs (168 atoms): 188 to 466 s each on 8 vCPUs (AMD EPYC, AMD EPYC 9755).", "the molecule F₂ in each method, with its modes, in our DFT code (2 atoms): 208 s on 8 vCPUs (AMD EPYC 9755).", "the molecule O₂ in each method, in our DFT code (2 atoms): 246 s on 8 vCPUs (AMD EPYC).", "single points in HSE06, DD-PBE0, HISS, with the search for lower states, in our DFT code (168 atoms): 42 s on one H200.", "HSE06 relaxation and single point, in our DFT code (168 atoms): 20 s on one H200.", "single points in r²SCAN, HSE06, DD-PBE0, HISS, with the search for lower states, in our DFT code (168 atoms): 130 s on one H200.", "single points in HSE06, with the search for lower states, in our DFT code (168 atoms): 42 s on one H100."]}